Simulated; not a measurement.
{"formula": "YMg12", "space_group": "I4/mmm", "property": "Bader charges", "method": {"name": "r²SCAN, with Bader's analysis of the density", "program": "our DFT code", "known_error": "In our tests on over 100 crystals, our DFT code's and VASP's mean charges of an element differed by 0.01 e in the median, and by about 0.3 e at most, in perchlorates, where our DFT code's match a calculation with all the electrons."}, "notes": ["Sites are numbered by element in the order of the structure's list, and are given only where an element's atoms differ by 0.05 e or more.", "A Bader charge is not an oxidation state: in a salt it's usually smaller, and in an alloy it also counts how the atoms share the space.", "Our own script averages the atoms' charges, and gives any maximum of the density on a bond between two like atoms of a non-metal or metalloid to those atoms.", "Electrons between the atoms, as in an electride, count as an atom's unless the density has a maximum there."], "values": {"mean_charges_e": {"Y": 1.35, "Mg": 0.65}, "charges_of_unlike_sites_e": {"Mg1": 0.77, "Mg2": 0.51, "Mg3": 0.66}, "mean_basin_volumes_Å3": {"Y": 23.4, "Mg": 16.2}, "electrons_outside_the_atoms_per_formula_unit": 9.11}, "structure": {"cell": {"a": 10.218, "c": 5.869}, "sites": [["Y", "2a", 0, 0, 0], ["Mg", "8f", 0.25, 0.25, 0.25], ["Mg", "8i", 0.3511, 0, 0], ["Mg", "8j", 0.2892, 0.5, 0]], "relaxed_in": "r²SCAN", "starting_structure": "a calculated one from the Alexandria database"}, "ground_state": {"method": "r²SCAN", "program": "our DFT code", "energy_above_hull_meV_per_atom": 7, "magnetic_order": "none"}, "notes_on_the_results": {"notes": ["The density has maxima away from the nuclei, whose 9.11 electrons per formula unit belong to no atom.", "The basins leave out 29% of the cell, where the density is under 0.001 electrons per bohr³ or belongs to no atom."]}, "run_times": {"this_property": ["Our DFT code, r²SCAN single point with Bader charges (13 atoms, 320 k-points): 63 s on 4 vCPUs (AMD EPYC)."]}}